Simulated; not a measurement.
{"formula": "Sr2FeGaO5", "space_group": "Cmc2_1", "property": "lattice thermal conductivity", "of": {"temperature_K": 300}, "method": {"name": "the phonons' Boltzmann equation with three-phonon, four-phonon and isotope scattering but none by spins, and wave-like tunnelling between branches, on forces from r²SCAN+U", "program": "The DFT code, phono3py 4.13 and FourPhonon 1.3, with our own scripts for the force constants", "known_error": "In our test of r²SCAN near 300 K on 7 crystals with such strongly damped phonons, it was typically a factor of 1.4 from the measured value, and mostly too low. None of those was a metal or a magnet, or held hydrogen."}, "notes": ["The crystal is taken as perfectly ordered, and any mixing of its elements on one kind of site, as in a solid solution, would usually lower the conductivity, and greatly if their masses differ widely.", "The conductivity is a mean over directions, for the perfect lattice as it is at 0 K, whether or not that survives to this temperature.", "The force constants were fitted to the forces in 40 randomly displaced supercells, with Born charges found by perturbation theory with PBEsol+U, on the crystal as relaxed in that, with a U of 3.5 eV on Fe.", "The strongest bonds set the cubic forces' share, which says little of a loosely held atom.", "The carriers' medians are weighted by the heat that each mode carries, and that of the free path needn't be the product of the other two. These medians follow whichever modes still carry the heat, so more scattering can raise them.", "Branches are counted from the lowest at each wavevector.", "The phonons' mesh has 390 wavevectors, and a listed mode's share of the heat is that of all its equivalent wavevectors together. The modes nearest Γ also stand for the longer waves that the mesh misses, so their shares, and those of the lowest frequencies, depend on the mesh.", "Tunnelling between branches is in the conductivity, and is left out of the shares of the heat and of the medians.", "An element's sites are numbered in the order in which the structure lists them.", "The heat capacity and the diffusivity too are the vibrations' alone.", "Wavevectors q are in the reciprocal axes of the conventional cell. After ≡ comes the shortest equivalent one.", "The remaining notes are on the crystal's structure and ground state.", "In our tests on oxides, the gap in r²SCAN with a U missed measured ones by 0.5 eV on average, and was about as often too wide as too narrow.", "r²SCAN+U can choose the wrong magnetic order, or give one to a crystal that really has none."], "caution": "Some of these results are doubtful; see the notes after them.", "values": {"conductivity_W_per_m_K": 2.5, "conductivity_by_axis_W_per_m_K": {"a": 3.6, "b": 1.8, "c": 2.0}, "isotopically_pure_conductivity_W_per_m_K": 2.5, "conductivity_in_100_nm_grains_W_per_m_K": 2.0, "conductivity_by_axis_within_one_100_nm_grain_W_per_m_K": {"a": 3.1, "b": 1.5, "c": 1.6}, "frequency_below_which_heat_is_carried_in_100_nm_grains_cm-1": {"50%": 71, "90%": 228}, "percent_of_heat_by_the_lowest_three_branches_in_100_nm_grains": 55, "lattice_thermal_diffusivity_mm2_per_s": 0.97, "isochoric_heat_capacity_MJ_per_m3_K": 2.57, "heat_carriers": {"median_free_path_nm": 16, "median_speed_km_per_s": 2.8, "median_lifetime_ps": 5.0, "percent_of_heat_capacity_that_carries_half_the_heat": 0.67}, "frequency_below_which_heat_is_carried_cm-1": {"50%": 57, "90%": 200}, "percent_of_heat_by_frequency_cm-1": {"0 to 50": 40, "50 to 100": 32, "100 to 150": 10, "150 to 200": 8, "200 to 250": 3, "250 to 300": 1, "300 to 350": 2, "over 350": 5}, "percent_of_heat_by_branch": {"1": 19, "2": 25, "3": 20, "4": 4, "5": 4, "6": 2, "7 to 54": 27}, "modes_that_carry_the_most_heat": [{"branch": 3, "at": "q = (0, 0, 1/5)", "equivalent_wavevectors": 2, "frequency_cm-1": 33, "speed_km_per_s": 4.9, "lifetime_ps": 22, "percent_of_heat": 3.5}, {"branch": 2, "at": "q = (1/13, 0, 0)", "equivalent_wavevectors": 2, "frequency_cm-1": 28, "speed_km_per_s": 3.5, "lifetime_ps": 32, "percent_of_heat": 3.5}, {"branch": 3, "at": "q = (0, 1/3, 1/5)", "equivalent_wavevectors": 4, "frequency_cm-1": 56, "speed_km_per_s": 5.0, "lifetime_ps": 8.1, "percent_of_heat": 2.8}, {"branch": 2, "at": "q = (0, 1/3, 0)", "equivalent_wavevectors": 2, "frequency_cm-1": 27, "speed_km_per_s": 3.5, "lifetime_ps": 26, "percent_of_heat": 2.8}, {"branch": 2, "at": "q = (1/13, 0, 1/5)", "equivalent_wavevectors": 4, "frequency_cm-1": 35, "speed_km_per_s": 3.2, "lifetime_ps": 16, "percent_of_heat": 2.4}, {"branch": 3, "at": "q = (1/13, 0, 0)", "equivalent_wavevectors": 2, "frequency_cm-1": 51, "speed_km_per_s": 6.2, "lifetime_ps": 7.1, "percent_of_heat": 2.4}, {"branch": 2, "at": "q = (0, 0, 1/5)", "equivalent_wavevectors": 2, "frequency_cm-1": 21, "speed_km_per_s": 3.3, "lifetime_ps": 33, "percent_of_heat": 2.4}, {"branch": 2, "at": "q = (1/13, 1/3, 1/5)", "equivalent_wavevectors": 8, "frequency_cm-1": 44, "speed_km_per_s": 3.2, "lifetime_ps": 9.2, "percent_of_heat": 2.4}], "heat_capacity_weighted_anharmonic_linewidth_percent_of_frequency": 4.6, "cubic_forces_at_classical_thermal_displacements_percent_of_harmonic": 17, "four_phonon_percent_of_heat_carrying_phonons_scattering": 12, "tunnelling_percent_of_conductivity": 18}, "structure": {"cell": {"a": 3.233, "b": 14.272, "c": 10.26}, "sites": [["Sr", "4a", 0, 0.1103, 0], ["Sr", "4a", 0, 0.1336, 0.3745], ["Fe", "4a", 0, 0.2206, 0.6579], ["Ga", "4a", 0, 0.4431, 0.2305], ["O", "4a", 0, 0.0518, 0.6397], ["O", "4a", 0, 0.2866, 0.0359], ["O", "4a", 0, 0.3159, 0.29], ["O", "4a", 0, 0.3504, 0.6803], ["O", "4a", 0, 0.4995, 0.8883]], "relaxed_in": "r²SCAN+U (U = 2.5 eV on Fe)", "starting_structure": "a calculated one from the Alexandria database"}, "ground_state": {"method": "r²SCAN+U", "program": "dft", "energy_above_hull_meV_per_atom": 74, "magnetic_order": "antiferromagnetic"}, "notes_on_the_results": {"notes": ["The forces are those of the antiferromagnetic state that was calculated, at 0 K. Its spins then have less symmetry than the crystal, so the fit averages the force constants over their domains, and misses the harmonic forces by 0.2%. Heat that the spins carry is left out, and so is their scattering of phonons. That scattering would lower the lattice's part, above all where the spins are disordered. In our test at 300 K, MnF₂, MnO and MnTe, and NiO and Fe₂O₃ with a U, came out at 0.7 to 1.4 times their measured conductivities, but Cr₂O₃ at 3.4 times.", "The conductivity would be 13% higher without four-phonon scattering, and 1% lower in the relaxation-time approximation.", "Our own correction for the longest sound waves, which phono3py's mesh samples poorly, gives 13% of the conductivity.", "The grains' walls are taken to scatter every phonon. The conductivity in grains includes 0.45 W/(m K) of tunnelling, which was calculated again with the walls' scattering added to the modes' widths. The values by axis within one grain include tunnelling.", "Tunnelling isn't calculated again for the mean values without four-phonon scattering and with one isotope of each element, but is held at 0.45 W/(m K).", "By the fitted force constants, the lowest optical mode at Γ is 85 cm⁻¹, moving the atoms mostly along a, with 37% of its kinetic energy on Sr (34% on Sr1), 37% on Fe, 13% on Ga and 13% on O; and the lowest mode of the waves that double the cell, at the zone-boundary point q = (1, 0, 0) ≡ (0, 1, 0), is 50 cm⁻¹, with 54% of its kinetic energy on Sr (39% on Sr2 and 14% on Sr1), 22% on Fe and 14% on O. A mode can be low because its atoms are heavy, so these shares needn't show which atom is held most loosely.", "At 300 K its phonons are strongly damped. Heat then also shifts their frequencies, which is left out, and can change the value by a third or more.", "A separate calculation of its harmonic spectrum, by frozen waves, found no imaginary mode at its own wavevectors."]}, "run_times": {"this_property": ["Drawing of randomly displaced supercells: 3 s on 4 vCPUs (Intel Xeon).", "r²SCAN+U single point, 44 runs (spin-polarised): from 16 s (108 atoms, 2 k-points) to 2.2 min (180 atoms, 6 k-points) on 16 vCPUs, summing to 32 min.", "PBEsol+U single point (36 atoms, 24 k-points, spin-polarised): 28 s on 4 vCPUs (AMD EPYC).", "PBEsol+U single point (36 atoms, 90 k-points, spin-polarised): 32 s on 16 vCPUs (AMD EPYC).", "PBEsol+U relaxation (36 atoms, 24 k-points, spin-polarised, 7 steps): 29 s on 16 vCPUs (AMD EPYC).", "PBEsol+U single point with band energies, 2 runs (36 atoms, 90 k-points, spin-polarised): 59 s (bands at 31 k-points) and 84 s (bands at 79 k-points) on 16 vCPUs (AMD EPYC).", "PBEsol+U DFPT permittivity and Born charges with their ground state (36 atoms, 40 k-points, further k-points of its own for the field's response, spin-polarised): 1.9 min on 16 vCPUs (AMD EPYC).", "phono3py and FourPhonon, phonon Boltzmann transport with three-phonon scattering and randomly sampled four-phonon processes, after a fit of force constants to given forces (18 atoms, 390 three-phonon q-points): 5.0 min on 16 vCPUs (AMD EPYC).", "Together these used 11 vCPU-hours."]}}